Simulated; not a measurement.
{"formula": "TiRhZn4", "space_group": "F-43m", "property": "magnetic moments under pressure", "method": {"name": "r²SCAN, from cells of slightly less and more volume with the shape and atoms relaxed, at 0 K", "program": "dft", "known_error": "In our tests of r²SCAN on three strongly magnetic metals, the net moment's fall with pressure was within 12% of the measured one in two of them, but three times too small in YFe₂, and in 29 crystals whose d ln m/d ln V was 1 or more, another meta-GGA found no magnetic order in half, and typically differed by a factor of two in the rest."}, "notes": ["The remaining notes are on the crystal's structure and ground state.", "r²SCAN can give a metal moments that are too large, or that the real one lacks, and can choose the wrong order."], "caution": "Some of these results are doubtful; see the notes after them.", "structure": {"cell": {"a": 6.916}, "sites": [["Ti", "4a", 0, 0, 0], ["Rh", "4c", 0.25, 0.25, 0.25], ["Zn", "16e", 0.6249, 0.6249, 0.6249]], "relaxed_in": "r²SCAN", "starting_structure": "a calculated one from the Alexandria database"}, "values": {"log_moment_slope_with_log_volume": 0.68, "hydrostatic_bulk_modulus_GPa": 143}, "ground_state": {"method": "r²SCAN", "program": "dft", "energy_above_hull_meV_per_atom": 66, "magnetic_order": "ferromagnetic"}, "notes_on_the_results": {"notes": ["With 2% less and more volume (steps of 0.02 in ln V), and the shape and atoms relaxed, in the same magnetic order, the pressure changes by +3.00 and −2.72 GPa, which is a bulk modulus of 143 GPa.", "The integral of the spin density's size, which is 0.22 μB per atom, changes by −1.34% when squeezed and by +1.39% when stretched, so d ln m/d ln V is 0.68. The net moment doesn't change.", "Its elastic constants didn't settle whether the structure is mechanically stable, and these results are for it with its symmetry kept."]}, "run_times": {"this_property": ["r²SCAN relaxation in a fixed cell, 3 runs (6 atoms, 10×10×10 k-mesh, spin-polarised): from 9 s to 14 s (both of those: 2 steps) on 16 vCPUs (Intel Xeon), summing to 33 s."]}}